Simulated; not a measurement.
{"formula": "VO(SeO3)", "space_group": "P2_1/c", "property": "a calculation that gave no result", "of": {"calculation": "magnetocrystalline anisotropy", "settings": {"functional": "r2SCAN", "self-consistent": false}}, "method": {"name": "magnetocrystalline anisotropy, for the crystal as relaxed in r²SCAN+U (U = 1 eV on V)", "program": "dft"}, "notes": ["The remaining notes are on the crystal's structure and ground state.", "r²SCAN+U can choose the wrong magnetic order, or give one to a crystal that really has none.", "A U can give moments to a compound with one d electron that really has none, as it does the metal SrVO₃, and VO₂, whose ions really pair."], "caution": "The crystal's structure or ground state is in some doubt; see the notes after the results.", "structure": {"cell": {"a": 3.958, "b": 9.815, "c": 8.063, "beta": 98.71}, "sites": [["V", "4e", 0.0284, 0.0039, 0.3051], ["Se", "4e", 0.1896, 0.7095, 0.5309], ["O", "4e", 0.0169, 0.1293, 0.5035], ["O", "4e", 0.1113, 0.1154, 0.8944], ["O", "4e", 0.1253, 0.6646, 0.3258], ["O", "4e", 0.4355, 0.5063, 0.805]], "relaxed_in": "r²SCAN+U (U = 1 eV on V)", "starting_structure": "a calculated one from the Materials Project"}, "ground_state": {"method": "r²SCAN+U", "program": "dft", "energy_above_hull_meV_per_atom": 8, "magnetic_order": "ferromagnetic", "kind_of_order_is_decided_in_this_method": false}, "notes_on_the_results": {"notes": ["The anisotropy is not settled, since second variation couldn't be solved, and self-consistent runs alone aren't made for an order of so low a symmetry. The finest k-mesh has 45 points, with a smearing of 0.05 eV.", "The remaining notes are on the crystal's structure and ground state.", "The magnetic order is undecided, since the lowest states are too close to rank with confidence.", "The gap depends on the order: in r²SCAN+U and on the same k-points, another state, with opposed spins and no net moment, has a gap that is 0.18 eV wider."]}, "run_times": {"this_calculation": ["r²SCAN single point with force-theorem magnetic anisotropy, stopped by an error (24 atoms, 45 k-points, spin-polarised): 38 s on 16 vCPUs (AMD EPYC).", "r²SCAN single point (24 atoms, 45 k-points, spin-polarised): 20 s on 16 vCPUs (AMD EPYC).", "pymatgen, Ewald sums of magnetic dipoles: 1 s on 4 vCPUs (AMD EPYC).", "Together these used 16 vCPU-minutes."]}}